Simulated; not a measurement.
{"formula": "Sc5PdIn4", "space_group": "P4/mmm", "property": "a calculation that gave no result", "of": {"calculation": "magnetocrystalline anisotropy", "settings": {"functional": "r2SCAN", "self-consistent": false}}, "method": {"name": "magnetocrystalline anisotropy, for the crystal as relaxed in r²SCAN", "program": "dft"}, "notes": ["The remaining notes are on the crystal's structure and ground state.", "r²SCAN can give a metal moments that are too large, or that the real one lacks, and can choose the wrong order."], "caution": "The crystal's structure or ground state is in some doubt; see the notes after the results.", "structure": {"cell": {"a": 3.242, "c": 20.45}, "sites": [["Sc", "1a", 0, 0, 0], ["Sc", "2g", 0, 0, 0.2102], ["Sc", "2g", 0, 0, 0.4191], ["Pd", "1d", 0.5, 0.5, 0.5], ["In", "2h", 0.5, 0.5, 0.1051], ["In", "2h", 0.5, 0.5, 0.3142]], "relaxed_in": "r²SCAN", "starting_structure": "a calculated one from the Alexandria database"}, "ground_state": {"method": "r²SCAN", "program": "dft", "energy_above_hull_meV_per_atom": 31, "magnetic_order": "ferrimagnetic", "kind_of_order_is_decided_in_this_method": false}, "notes_on_the_results": {"notes": ["The anisotropy is not settled, since the spins' response to spin–orbit coupling could not be solved.", "The remaining notes are on the crystal's structure and ground state.", "The magnetic order is undecided, since the lowest states are too close to rank with confidence."]}, "run_times": {"this_calculation": ["r²SCAN single point with force-theorem magnetic anisotropy, stopped by an error (10 atoms, 196 k-points, spin-polarised): 35 s on 16 vCPUs (AMD EPYC)."]}}